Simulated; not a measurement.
{"formula": "CaNb2O6", "space_group": "P-31m", "property": "elastic stiffness", "method": {"name": "r²SCAN, from the stresses under strains of about 1% with the atoms relaxed, at 0 K", "program": "dft", "known_error": "In our tests of r²SCAN on semiconductors and insulators without moments, the bulk modulus was typically 6% from the measured one (167 crystals), and the shear modulus 4%, mostly too high (57)."}, "notes": ["The constants are the independent ones, in Voigt's notation, with x along a and y in the plane of a and b.", "The first three moduli are a polycrystal's, as Hill's means of Reuss's and Voigt's bounds, and they give the sound speeds and the Debye temperature. The hydrostatic bulk modulus is a single crystal's, in the limit of zero pressure. The minimum conductivity is Cahill's estimate of what vibrations alone would carry in the same solid fully disordered, at high temperature, and isn't the crystal's.", "An elastically stable crystal can still have unstable vibrations.", "The remaining notes are on the crystal's structure and ground state.", "In a wide-gap oxide of Ti, V, Nb, Ta, Mo or W, the gap in r²SCAN is typically 0 to 15% below the measured edge of absorption, by our tests."], "values": {"bulk_modulus_GPa": 113, "shear_modulus_GPa": 52.1, "young_modulus_GPa": 136, "poisson_ratio": 0.3, "elastically_stable": true, "elastic_constants_GPa": {"C11": 269, "C12": 142, "C13": 58.7, "C33": 109, "C44": 44.0, "C15": 14.6}, "density_g_per_cm3": 4.48, "hydrostatic_bulk_modulus_GPa": 96.4, "bulk_modulus_bounds_GPa": [96.4, 130], "shear_modulus_bounds_GPa": [48.2, 56.1], "universal_anisotropy_index": 1.2, "bulk_over_shear_modulus": 2.17, "young_moduli_along_x_y_z_GPa": [175, 175, 92.6], "linear_compressibilities_along_x_y_z_per_TPa": [1.33, 1.33, 7.71], "longitudinal_sound_speed_km_per_s": 6.38, "transverse_sound_speed_km_per_s": 3.41, "mean_sound_speed_km_per_s": 3.81, "debye_temperature_K": 479, "minimum_lattice_thermal_conductivity_W_per_m_K": 1.3}, "measured": ["Measured on CaNb2O6 (Pbcn): density 4.76 g/cm³ (from XRD lattice parameters).", "Measured on CaNb2O6 (Pbcn): density 4.72 g/cm³."], "structure": {"cell": {"a": 5.276, "c": 4.953}, "sites": [["Ca", "1a", 0, 0, 0], ["Nb", "2d", "1/3", "2/3", 0.5], ["O", "6k", 0.3695, 0, 0.2829]], "relaxed_in": "r²SCAN", "starting_structure": "a calculated one from the Open Quantum Materials Database"}, "ground_state": {"method": "r²SCAN", "program": "dft", "energy_above_hull_meV_per_atom": 47, "magnetic_order": "none"}, "notes_on_the_results": {"notes": ["The remaining notes are on the crystal's structure and ground state.", "The crystal lies 47 meV per atom above another structure of this formula, a measured one (COD 9000191) in space group Pbcn."]}, "run_times": {"this_property": ["r²SCAN relaxation in a fixed cell for the elastic constants, 4 runs (9 atoms, 150 k-points): from 8 s (5 steps) to 9 s (6 steps) on 16 vCPUs (AMD EPYC), summing to 34 s.", "r²SCAN relaxation in a fixed cell for the elastic constants (9 atoms, 150 k-points, 1 step): 11 s on 4 vCPUs (AMD EPYC).", "Together these used 9.8 vCPU-minutes."]}}